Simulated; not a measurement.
{"formula": "MgCd4Te5", "space_group": "R3m", "property": "point defect", "of": {"defect": "N on Te's site", "site": ["Te", "3a", 0, 0, 0.3488]}, "method": {"name": "r²SCAN+rVV10 supercell at one k-point, searched from several starting structures in PBEsol, corrected for its size, and set against HSE06's band edges", "program": "VASP 6.6.1, with our DFT code for the band edges and the permittivity, and pydefect 0.10.1 for the correction", "known_error": "Twenty-four acceptors' levels were 0.26 eV from measured ones on average, and mostly too deep; formation energies were 0.5 eV off for Schottky and Frenkel pairs, nearly all in halides, and a like calculation of neutral oxygen vacancies was 0.8 eV off."}, "notes": ["Charges from +1 to −1 were calculated, in a supercell of 70 atoms whose images lie 12.2 Å apart. There, at one mean-value k-point, away from Γ, VASP relaxed eleven defect structures with PBEsol, and then, with r²SCAN+rVV10, the best at each charge that the defect held. A relaxation stops, often at its first step in the second functional, once it is predicted to gain under 4 meV more in the first or 8 meV in the second, and that gain is counted. One that runs out of steps may have up to 50 meV left. The size correction (after Kumagai and Oba) uses a static permittivity of 9.6 to 9.8 by axis. Of three sites it is on the one that is lowest at a charge of −1, by 1.05 and 1.06 eV in PBEsol. Its other charges were started only there, and on another site its levels may differ. Of the five sites that Te has, only three were calculated.", "N₂ is taken as no richer than at 1000 K and 1 bar, and all else is at 0 K.", "Only the nearest neighbours are listed, so longer bonds may be left out.", "The remaining notes are on the crystal's structure and ground state.", "The gap in r²SCAN+rVV10 is typically 20 to 30% too narrow, by our tests.", "With spin–orbit coupling a gap in r²SCAN+rVV10 is usually too narrow, so it needn't be nearer the real one than the gap without."], "structure": {"cell": {"a": 4.601, "c": 56.287}, "sites": [["Mg", "3a", 0, 0, 0], ["Cd", "3a", 0, 0, 0.1998], ["Cd", "3a", 0, 0, 0.3991], ["Cd", "3a", 0, 0, 0.6001], ["Cd", "3a", 0, 0, 0.7995], ["Te", "3a", 0, 0, 0.1496], ["Te", "3a", 0, 0, 0.3488], ["Te", "3a", 0, 0, 0.5499], ["Te", "3a", 0, 0, 0.7493], ["Te", "3a", 0, 0, 0.9504]], "relaxed_in": "r²SCAN+rVV10", "starting_structure": "a calculated one from the Alexandria database"}, "values": {"host_band_gap_eV": 1.78, "stable_charges": [0, -1], "transition_levels": [{"charges": "0/-1", "above_valence_band_eV": 0.09, "below_conduction_band_eV": 1.69, "kind": "shallow acceptor"}], "formation_energy_with_fermi_level_at_valence_band_top_eV": {"+1": 3.23, "0": 2.68, "-1": 2.77}, "formation_energy_with_fermi_level_in_mid_gap_eV": 1.88, "growth_for_these_energies": {"favours_the_defect": "most", "chemical_potentials_from_elements_at_0_K_eV": {"N": -1.03, "Te": -1.03}, "in_equilibrium_with": ["elemental Cd", "N₂ gas at 1000 K and 1 bar", "solid CdTe from the Materials Project"]}}, "ground_state": {"method": "r²SCAN+rVV10", "program": "our DFT code", "energy_above_hull_meV_per_atom": 1, "magnetic_order": "none"}, "notes_on_the_results": {"notes": ["Aligned by the mean electrostatic potential, HSE06's valence-band top lies 0.23 eV below r²SCAN+rVV10's, and its conduction-band bottom 0.16 eV above r²SCAN+rVV10's, whose gap is 1.39 eV with the supercell's settings. These values leave out spin–orbit coupling, which narrows the ground state's gap by 0.26 eV. Unless it is said below, a deep level stays put while those edges move, so its depth changes by that edge's shift.", "The level (0/−1) is shallow: no deeper state of its hole was found by a search that began in PBEsol, and a hydrogen-like model with a calculated band mass of 0.62 free-electron masses binds it by roughly 0.089 eV. No positive state was found to be stable in the gap (though the crossing (+1/−1) lies only 0.23 eV inside the valence band).", "At a charge of −1, it has 3 Mg at 2.04 Å and 1 Cd at 2.21 Å, where Te had 3 Mg at 2.80 Å and 1 Cd at 2.83 Å, and 3 Mg atoms have moved 0.7 Å towards the defect's site.", "At a charge of +1 it or the atoms near it can rearrange, but the best such structure that was found misses being stable by 0.55 eV where it comes nearest: it has 3 Mg at 2.11 Å and 1 Te at 2.17 Å, where Te had 3 Mg at 2.80 Å and 1 Cd at 2.83 Å (of which 1 Cd is now 4.80 Å away), and lies 1.3 Å off the site, and one Te atom has moved 1.2 Å towards the defect's site.", "These energies put the crystal 1 meV per atom above its competing phases of other formulas, which is within the functional's error, so it is taken as level with them, which narrows the chemical potentials' range or fixes them."]}, "run_times": {"this_property": ["Our DFT code, r²SCAN single point, 2 runs (10 atoms): 10 s (25 k-points) and 19 s (128 k-points) on 4 vCPUs (AMD EPYC).", "Our DFT code, r²SCAN single point with band energies, 3 runs (10 atoms): from 15 s (25 k-points, bands at 7 k-points) to 30 s (64 k-points, bands at 4 k-points) on 4 vCPUs, summing to 71 s.", "Our DFT code, HSE06 single point (10 atoms, 49 k-points): 62 s on 16 vCPUs (AMD EPYC).", "Our DFT code, r²SCAN DFPT Γ-point phonons, permittivity and Born charges with their ground state (10 atoms, 100 k-points, further k-points of its own for the field's response): 2.1 min on 16 vCPUs (AMD EPYC).", "pydefect, finite-size charge corrections, 13 runs: 1 to 4 s each on 4 vCPUs, summing to 34 s.", "Its runs, timed or not, include those on the perfect crystal, and any on an element, but not those behind its hull of competing phases."]}}